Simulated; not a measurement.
{"formula": "K2LiInAs2", "space_group": "Cmce", "property": "point defect", "of": {"defect": "Li on K's site", "site": ["K", "8f", 0, 0.1741, 0.7263]}, "method": {"name": "r²SCAN+rVV10 supercell at one k-point, searched from several starting structures in PBEsol, corrected for its size, and set against HSE06's band edges", "program": "VASP 6.6.1, with our DFT code for the band edges and the permittivity, and pydefect 0.10.1 for the correction"}, "notes": ["Charges from +2 to −2 were calculated, in a supercell of 48 atoms whose images lie 11.9 Å apart. There, at one mean-value k-point, away from Γ, VASP relaxed 18 defect structures with PBEsol, and then, with r²SCAN+rVV10, the best at each charge that the defect held. A relaxation stops, often at its first step in the second functional, once it is predicted to gain under 4 meV more in the first or 8 meV in the second, and that gain is counted. One that runs out of steps may have up to 50 meV left. The size correction (after Kumagai and Oba) uses a static permittivity of 9.0 to 14.0 by axis. Of two sites it is on the one that is lowest at a charge of 0, by 0.10 eV in PBEsol. Its other charges were started only there, and on another site its levels may differ.", "An electron that might trap itself beside it wasn't sought. Only the nearest neighbours are listed, so longer bonds may be left out.", "The remaining notes are on the crystal's structure and ground state.", "The gap in r²SCAN+rVV10 is typically 20 to 30% too narrow, by our tests."], "caution": "Some of these results are doubtful; see the notes after them.", "values": {"host_band_gap_eV": 1.42, "stable_charges": [0], "transition_levels": [], "formation_energy_with_fermi_level_at_valence_band_top_eV": {"+2": 1.23, "0": 0.33}, "formation_energy_with_fermi_level_in_mid_gap_eV": 0.33, "growth_for_these_energies": {"favours_the_defect": "most", "chemical_potentials_from_elements_at_0_K_eV": {"Li": -0.92, "K": -1.11}, "in_equilibrium_with": ["solid Li₃As from the Materials Project", "solid InAs from the Materials Project"]}, "opposite_growth": {"chemical_potentials_from_elements_at_0_K_eV": {"Li": -1.0, "K": -0.27}, "in_equilibrium_with": ["solid K₃InAs₂ (structure by analogy)"], "adds_to_formation_energy_eV": 0.91}}, "structure": {"cell": {"a": 12.818, "b": 15.461, "c": 6.367}, "sites": [["K", "8e", 0.25, 0.1766, 0.25], ["K", "8f", 0, 0.1741, 0.7263], ["Li", "8d", 0.3805, 0, 0], ["In", "8d", 0.1319, 0, 0], ["As", "8e", 0.25, 0.3987, 0.25], ["As", "8f", 0, 0.0984, 0.2312]], "relaxed_in": "r²SCAN+rVV10", "starting_structure": "a measured one from the Crystallography Open Database"}, "ground_state": {"method": "r²SCAN+rVV10", "program": "our DFT code", "energy_above_hull_meV_per_atom": 0, "magnetic_order": "none"}, "notes_on_the_results": {"notes": ["Aligned by the mean electrostatic potential, HSE06's valence-band top lies 0.18 eV below r²SCAN+rVV10's, and its conduction-band bottom 0.08 eV above r²SCAN+rVV10's, whose gap is 1.15 eV with the supercell's settings. Unless it is said below, a deep level stays put while those edges move, so its depth changes by that edge's shift.", "The defect is neutral at every Fermi level, with no level in the gap. No positive state was found to be stable in the gap (though the crossing (+2/0) lies only 0.45 eV inside the valence band).", "At a charge of 0, it has 2 Li at 2.93 to 2.96 Å, 5 As at 3.01 to 3.46 Å and 2 In at 3.07 to 3.10 Å, where K had 5 As at 3.36 to 3.52 Å, 2 Li at 3.42 Å, 2 In at 3.62 Å and 4 K at 3.95 Å (of which 4 K are now 4.28 to 4.39 Å away and 1 As is now 4.33 Å away), and lies 0.8 Å off the site.", "With the Fermi level at the valence-band top, the formation energy is 4.50 eV at a charge of −2. By these runs that charge is never stable, and in a larger cell the defect may not keep it."], "on_the_method": {"known_error": "This sort of defect wasn't checked systematically, but donors' levels deeper than 0.1 eV were 0.4 eV from measured ones on average, and anion vacancies' 0.6 eV; formation energies were 0.5 eV off for Schottky and Frenkel pairs, nearly all in halides, and a like calculation of neutral oxygen vacancies was 0.8 eV off."}}, "run_times": {"this_property": ["Our DFT code, r²SCAN single point (24 atoms, 16 k-points): 22 s on 4 vCPUs (AMD EPYC).", "Our DFT code, r²SCAN single point (24 atoms, 72 k-points): 12 s on 16 vCPUs (AMD EPYC).", "Our DFT code, r²SCAN single point with band energies (24 atoms, 16 k-points, bands at 31 k-points): 12 s on 16 vCPUs (AMD EPYC).", "Our DFT code, r²SCAN single point with band energies, 3 runs (24 atoms, 16 k-points): from 27 s (bands at 9 k-points) to 31 s (bands at 5 k-points) on 4 vCPUs (AMD EPYC), summing to 86 s.", "Our DFT code, HSE06 single point with band energies (24 atoms, 45 k-points, bands at 1 k-point): 5.1 min on 32 vCPUs (AMD EPYC).", "Our DFT code, r²SCAN single point with band energies (24 atoms, 45 k-points, bands at 4 k-points): 12 s on 16 vCPUs (AMD EPYC).", "Our DFT code, r²SCAN DFPT Γ-point phonons, permittivity and Born charges with their ground state (24 atoms, 45 k-points, further k-points of its own for the field's response): 2.9 min on 16 vCPUs (AMD EPYC).", "pydefect, finite-size charge corrections, 16 runs: 2 s each on 4 vCPUs (Intel Xeon), summing to 32 s.", "Its runs, timed or not, include those on the perfect crystal, and any on an element, but not those behind its hull of competing phases."]}}